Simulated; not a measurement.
{"formula": "Ca13Nb3Si8O36", "space_group": "P1", "property": "effective masses", "method": {"name": "r²SCAN without spin–orbit coupling or phonons, as the bare bands' conductivity masses, averaged over each edge's carriers at 300 K", "program": "The DFT code and BoltzTraP2 26.3.1"}, "notes": ["A carrier's mass is the harmonic mean over directions.", "The distance to the next band is the least at one k-point, among the states within 0.1 eV of the edge.", "A density-of-states mass is that of one band with both spins which would hold as many carriers.", "The moments are held in their order, which a real crystal may have lost at 300 K. Another order, even of nearly the same energy, can halve or double a heavy mass.", "Values are capped at 50 mₑ. A heavier mass is only rough, and the interpolation's noise can make it far too light.", "Coordinates of k are in the reciprocal axes of the conventional cell.", "The remaining notes are on the crystal's structure and ground state.", "r²SCAN can choose the wrong magnetic order, or give one to a crystal that really has none."], "caution": "Some of these results are doubtful; see the notes after them.", "values": {"electron_mass_mₑ": "over 50", "electron_masses_by_direction_mₑ": {"along a": 49, "along b": "over 50", "normal to the ab plane": "over 50"}, "electron_density_of_states_mass_mₑ": 11, "effective_density_of_conduction_states_at_300_K_per_cm3": 8.6e+20, "conduction_bottom_at": "zone-boundary point k = (0.5, 0, 0)", "distance_to_the_next_conduction_band_of_its_spin_eV": 0.31, "distance_to_the_conduction_bottom_of_the_other_spin_eV": 0.05, "hole_mass_mₑ": "over 50", "hole_masses_by_direction_mₑ": {"along a": "over 50", "normal to the ab plane": "over 50", "along b": "over 50"}, "hole_density_of_states_mass_mₑ": 11, "effective_density_of_valence_states_at_300_K_per_cm3": 9.2e+20, "valence_top_at": "zone-boundary point k = (0, 0.5, 0)", "distance_to_the_next_valence_band_of_its_spin_eV": 2.25, "distance_to_the_valence_top_of_the_other_spin_eV": 2.27}, "structure": {"cell": {"a": 7.306, "b": 10.432, "c": 10.824, "alpha": 89.8, "beta": 70.73, "gamma": 89.8}, "sites": [["Ca", "1a", 0, 0, 0], ["Ca", "1a", -0.0018, 0.3092, 0.4978], ["Ca", "1a", 0.1333, 0.5187, 0.7359], ["Ca", "1a", 0.2931, 0.018, 0.4012], ["Ca", "1a", 0.3126, 0.2794, 0.8824], ["Ca", "1a", 0.4256, 0.8043, 0.641], ["Ca", "1a", 0.4436, 0.5006, 0.1321], ["Ca", "1a", 0.4965, 0.3196, 0.5091], ["Ca", "1a", 0.4978, -0.0001, 0.0084], ["Ca", "1a", 0.6137, 0.5275, 0.7614], ["Ca", "1a", 0.6419, 0.7834, 0.2421], ["Ca", "1a", 0.9298, 0.4883, 0.1496], ["Ca", "1a", 0.9286, 0.8051, 0.6408], ["Nb", "1a", 0.1225, 0.7888, 0.2523], ["Nb", "1a", 0.8134, 0.0135, 0.3852], ["Nb", "1a", 0.8173, 0.2922, 0.8795], ["Si", "1a", 0.1961, 0.0949, 0.6812], ["Si", "1a", 0.1973, 0.2097, 0.1885], ["Si", "1a", 0.3031, 0.7265, 0.9487], ["Si", "1a", 0.3052, 0.5934, 0.4417], ["Si", "1a", 0.626, 0.22, 0.1957], ["Si", "1a", 0.6253, 0.0736, 0.6994], ["Si", "1a", 0.7377, 0.7104, 0.9608], ["Si", "1a", 0.74, 0.5941, 0.449], ["O", "1a", 0.0008, 0.9033, 0.4271], ["O", "1a", 0.039, 0.1462, 0.816], ["O", "1a", 0.0415, 0.1512, 0.3219], ["O", "1a", 0.1589, 0.6671, 0.087], ["O", "1a", 0.1732, 0.9476, 0.6461], ["O", "1a", 0.1792, 0.3614, 0.1708], ["O", "1a", 0.2013, 0.6813, 0.5669], ["O", "1a", 0.215, 0.1326, 0.0562], ["O", "1a", 0.2227, 0.18, 0.551], ["O", "1a", 0.2535, 0.4454, 0.4746], ["O", "1a", 0.2801, 0.8791, 0.9456], ["O", "1a", 0.284, 0.6411, 0.3038], ["O", "1a", 0.3069, 0.659, 0.815], ["O", "1a", 0.3528, 0.885, 0.2183], ["O", "1a", 0.4002, 0.1731, 0.2197], ["O", "1a", 0.4, 0.1121, 0.714], ["O", "1a", 0.4075, 0.4016, 0.7076], ["O", "1a", 0.5154, 0.6795, 0.9586], ["O", "1a", 0.5405, 0.6178, 0.4106], ["O", "1a", 0.5785, 0.3806, 0.9432], ["O", "1a", 0.5835, 0.9182, 0.4348], ["O", "1a", 0.6391, 0.3709, 0.2113], ["O", "1a", 0.6475, 0.1464, 0.8257], ["O", "1a", 0.6485, 0.9224, 0.708], ["O", "1a", 0.6663, 0.1457, 0.3171], ["O", "1a", 0.7121, 0.6665, 0.5848], ["O", "1a", 0.7341, 0.6257, 0.0879], ["O", "1a", 0.7476, 0.1605, 0.0535], ["O", "1a", 0.7515, 0.8598, 0.9987], ["O", "1a", 0.7567, 0.1285, 0.5544], ["O", "1a", 0.7833, 0.4435, 0.45], ["O", "1a", 0.8726, 0.6637, 0.8191], ["O", "1a", 0.8861, 0.372, 0.7166], ["O", "1a", 0.8895, 0.6664, 0.3215], ["O", "1a", 0.9149, 0.9206, 0.2183], ["O", "1a", 0.9924, 0.3846, 0.9381]], "relaxed_in": "r²SCAN", "starting_structure": "a calculated one from the Materials Project"}, "ground_state": {"method": "r²SCAN", "program": "dft", "energy_above_hull_meV_per_atom": 12, "magnetic_order": "ferromagnetic", "kind_of_order_is_decided_in_this_method": false}, "notes_on_the_results": {"notes": ["Electrons, whose edge lies at the zone-boundary point k = (0.5, 0, 0): 48.9 mₑ along a, 820 along b and 3100 normal to the ab plane, with a harmonic mean of 140. Their density-of-states mass, that of one band with both spins which would hold as many carriers as all their valleys do, is 10.5 mₑ. At the edge's own wavevector, the next band of its spin lies 0.32 eV higher. Among the states within 0.1 eV of the edge, that vertical distance falls to about 0.31 eV. The other spin's edge lies about 0.05 eV higher.", "Holes, whose edge lies at the zone-boundary point k = (0, 0.5, 0): 160 mₑ along a, 2000 normal to the ab plane and 6000 along b, with a harmonic mean of 430. Their density-of-states mass, that of one band with both spins which would hold as many carriers as all their valleys do, is 11.0 mₑ. At the edge's own wavevector, the next band of its spin lies 2.30 eV lower. Among the states within 0.1 eV of the edge, that vertical distance falls to about 2.25 eV. The other spin's edge lies about 2.27 eV lower.", "The gap of these bands, 0.87 eV, is well under HSE06's, 2.05, so their edges may be other states than the real ones, or have other shapes.", "The remaining notes are on the crystal's structure and ground state.", "The magnetic order is undecided, since the lowest states are too close to rank with confidence. The spins lie 7.3 Å or more apart and hardly couple, so they would be paramagnetic at all but the lowest temperatures.", "Without a U, the gap in r²SCAN of a compound with moments on an open d shell can be several times too narrow."], "on_the_method": {"known_error": "We have no test on magnets or on bands as narrow as its electrons' and holes', whose masses depend strongly on the functional, and whose real carriers often hop as small polarons."}}, "run_times": {"this_property": ["r²SCAN single point with band energies, 4 runs (60 atoms, 48 k-points, spin-polarised): from 1.7 min (bands at 37 k-points) to 16 min (bands at 320 k-points) on 16 vCPUs, summing to 35 min.", "BoltzTraP2, band interpolation and Boltzmann transport (60 atoms, 5 bands, 37 irreducible k-points): 3 s on 4 vCPUs (AMD EPYC).", "Together these used 9.3 vCPU-hours."]}}